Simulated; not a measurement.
{"formula": "Hf5Ti", "space_group": "P-62m", "property": "optical response and colour of a metal", "method": {"name": "r²SCAN", "program": "dft", "known_error": "In our tests on 21 metals, its reflectance near 633 nm missed the measured one by 4 percentage points in the median, but by 19 to 28 in copper, TiN and AuAl₂, and in an earlier test by 38 in VN."}, "notes": ["The spectrum is that of independent particles, without local fields or spin–orbit coupling. The free electrons' damping isn't calculated, but taken as 0.1 eV. The transitions between bands are smeared by 0.1 eV, and their lifetimes, which would smooth peaks and dips, are left out.", "A reflectance is a flat surface's at normal incidence, and the colour is that of its mirror reflection in daylight. They and ε are means over polarisations. The film is free-standing and has that mean ε, and the sunlight is AM1.5G. The sphere is far smaller than the wavelength, and a value for a range is a mean over photon energy. The dip is the lowest clear local minimum from 390 to 750 nm, and its place is only rough.", "The lowest plasmon is taken as the first energy at which ε₁ rises through zero with an ε₂ under 2, or under 5 if that zero is sharp. The strongest peak of energy loss can lie far higher. Over 8 eV ε₁ often grazes zero, so the plasmon can be many eV wide, and another zero could have counted. Its energy hasn't been tested against measurement."], "structure": {"cell": {"a": 5.476, "c": 4.974}, "sites": [["Hf", "2c", "1/3", "2/3", 0], ["Hf", "3g", 0.3242, 0, 0.5], ["Ti", "1a", 0, 0, 0]], "relaxed_in": "r²SCAN", "starting_structure": "a calculated one from the Open Quantum Materials Database"}, "values": {"unscreened_plasma_energy_of_free_electrons_eV": 3.48, "least_unscreened_plasma_energy_over_polarisations_eV": 3.39, "polarisation_of_plasmon_and_onset": "none, as they are those of the mean ε", "lowest_plasmon_eV": 17.11, "interband_onset_eV": null, "reflectance_percent": {"450 nm": 55, "550 nm": 58, "633 nm": 56, "650 nm": 55}, "permittivity_at_633_nm": {"ε1": 2.1, "ε2": 27}, "dip_in_reflectance": {"wavelength_nm": 670, "reflectance_percent": 55}, "interband_ε2": {"0.5 eV": 20, "0.75 eV": 38, "1 eV": 44, "1.25 eV": 31, "1.5 eV": 30, "2 eV": 26, "3 eV": 19, "5 eV": 7.1}, "colour_CIELAB": {"L*": 81, "a*": -2, "b*": 1, "C*": 3}, "sunlight_absorbed_by_an_opaque_piece_percent": 42, "daylight_through_a_10_nm_film_percent": 18, "width_of_hyperbolic_range_eV": 0.0, "absorption_of_a_small_sphere_in_water_um2_per_um3": {"400 to 700 nm": 12, "700 to 1350 nm": 4.2}, "mean_interband_ε2_from_800_to_2500_nm": 34}, "ground_state": {"method": "r²SCAN", "program": "dft", "energy_above_hull_meV_per_atom": 26, "magnetic_order": "none"}, "notes_on_the_results": {"notes": ["The free electrons' plasma energy is 3.48 eV (3.4 across c and 3.7 along c). The mean ε₁ first rises through zero at 0.57 eV, but with an ε₂ of 29 that is too damped to count as a plasmon. The lowest zero that is sharp, or has little loss, is the plasmon at 17.11 eV.", "Up to 8 eV, the mean ε₂ of the transitions between bands has a local peak of 45 at 0.9 eV. It is already over 1 at 0.3 eV, the lowest energy that is looked at, so no onset is given. A clear window, in which it stays under 1 just above the plasmon, is looked for only where the plasmon lies under 5 eV.", "At 633 nm, by axis, ε is 7.0 + 21i across c and −7.6 + 40i along c. Depending on the polarisation, it reflects 50% across c and 67% along c, a contrast of 17 points.", "The absorption of a small sphere of it in water has no strong, clear peak between 0.5 and 5 eV, but rises to 73 μm² per μm³ by 5 eV. The sphere's plasmon needs ε₁ near −3.5 and a small ε₂.", "From 1.90 eV to 2.48 eV, ε₁ is negative for one polarisation and positive for another, and that is the widest of several such stretches. But to count as hyperbolic it has to be larger in size than ε₂ in both, and no such range is 0.05 eV wide. Within that stretch it comes nearest at 2.08 eV, where ε is 8.5 + 22i across c and −12 + 29i along c."]}, "run_times": {"this_property": ["r²SCAN single point with independent-particle optics (6 atoms, 576 k-points, 142 bands, k·p interpolation between the k-points): 55 s on 4 vCPUs (AMD EPYC)."]}}